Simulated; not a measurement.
{"formula": "MgPt6B3", "space_group": "Cm", "property": "Bader charges", "method": {"name": "r²SCAN, with Bader's analysis of the density", "program": "our DFT code", "known_error": "In our tests on over 100 crystals, our DFT code's and VASP's mean charges of an element differed by 0.01 e in the median, and by about 0.3 e at most, in perchlorates, where our DFT code's match a calculation with all the electrons."}, "notes": ["Sites are numbered by element in the order of the structure's list, and are given only where an element's atoms differ by 0.05 e or more.", "A Bader charge is not an oxidation state: in a salt it's usually smaller, and in an alloy it also counts how the atoms share the space.", "Our own script averages the atoms' charges, and gives any maximum of the density on a bond between two like atoms of a non-metal or metalloid to those atoms.", "Electrons between the atoms, as in an electride, count as an atom's unless the density has a maximum there.", "The values leave out spin–orbit coupling."], "values": {"mean_charges_e": {"Mg": 1.67, "Pt": -0.52, "B": 0.48}, "charges_of_unlike_sites_e": {"Pt1": -0.54, "Pt2": -0.48, "Pt3": -0.56, "Pt4": -0.49}, "mean_basin_volumes_Å3": {"Mg": 5.6, "Pt": 18.7, "B": 6.3}}, "structure": {"cell": {"a": 5.579, "b": 9.461, "c": 5.433, "beta": 107.45}, "sites": [["Mg", "2a", 0, 0, 0], ["Pt", "2a", 0.4321, 0, 0.8713], ["Pt", "2a", 0.4964, 0, 0.3987], ["Pt", "4b", 0.224, 0.2632, 0.883], ["Pt", "4b", 0.4351, 0.3172, 0.4169], ["B", "2a", 0.156, 0, 0.4951], ["B", "4b", 0.0456, 0.3277, 0.1654]], "relaxed_in": "r²SCAN", "starting_structure": "a calculated one from the Alexandria database"}, "ground_state": {"method": "r²SCAN", "program": "our DFT code", "energy_above_hull_meV_per_atom": 32, "magnetic_order": "none"}, "run_times": {"this_property": ["Our DFT code, r²SCAN single point with Bader charges (10 atoms, 648 k-points): 20 s on 16 vCPUs (AMD EPYC)."]}}